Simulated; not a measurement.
{"formula": "Sr8Pd3In4N5", "space_group": "Immm", "property": "plasma frequency and Fermi velocity", "method": {"name": "r²SCAN", "program": "The DFT code and BoltzTraP2 26.3.1", "known_error": "In our tests on 28 metals, its plasma frequencies missed the measured ones by 13% in the median and were mostly too high, most of all in the magnets Fe and FeSn, at 1.7 and 2.6 times the measured."}, "notes": ["BoltzTraP2 interpolated the bands from 4246 irreducible k-points. The sums over the Fermi surface are at 300 K, without spin–orbit coupling. The plasma frequency is Drude's, unscreened. All electrons are taken to have one mean free path λ, which isn't calculated. Correlations that make electrons heavier are left out.", "These are the figures of the magnetic order that is given, and can change much with that order."], "caution": "Some of these results are doubtful; see the notes after them.", "values": {"plasma_frequency_eV": 2.78, "rms_fermi_velocity_1e5_m_per_s": 3.87, "resistivity_times_mean_free_path_1e-16_ohm_m2": 34.5, "lowest_plasma_frequency_eV": 0.63, "highest_plasma_frequency_eV": 4.68, "resistivity_times_mean_free_path_along_best_axis_1e-16_ohm_m2": 13.5, "resistivity_times_mean_free_path_along_worst_axis_1e-16_ohm_m2": 257, "spin_polarisation_of_current_percent": 22}, "structure": {"cell": {"a": 3.837, "b": 12.646, "c": 19.259}, "sites": [["Sr", "8l", 0, 0.3483, 0.3988], ["Sr", "8l", 0, 0.3551, 0.2161], ["Pd", "2a", 0, 0, 0], ["Pd", "4i", 0, 0, 0.1892], ["In", "4g", 0, 0.3626, 0], ["In", "4i", 0, 0, 0.414], ["N", "2b", 0, 0.5, 0.5], ["N", "8l", 0, 0.1635, 0.1919]], "relaxed_in": "r²SCAN", "starting_structure": "a calculated one from the Open Quantum Materials Database"}, "ground_state": {"method": "r²SCAN", "program": "dft", "energy_above_hull_meV_per_atom": 65, "magnetic_order": "ferromagnetic", "kind_of_order_is_decided_in_this_method": false}, "notes_on_the_results": {"notes": ["The plasma frequency is 4.68 eV along a, 0.89 along b and 0.63 along c, with a root mean square of 2.78.", "The resistivity times λ is 13.5 × 10⁻¹⁶ Ω m² along a, 109 along b and 257 along c, with a harmonic mean of 34.5.", "The mean plasma frequency is 2.16 eV for the majority spin and 1.74 eV for the minority spin, which add in squares. In these sums the two spins have 0.10 and 0.36 states per eV and atom, with root-mean-square velocities of 6.63 and 2.72 × 10⁵ m/s. With one relaxation time, the current's spin polarisation is 22%, in favour of the majority spin.", "Its free electrons move almost only along one direction. Such a metal often opens a gap by a Peierls distortion, which needs a larger cell or less symmetry than the relaxation allows.", "The remaining notes are on the crystal's structure and ground state.", "The magnetic order is undecided, since a rougher run with opposed spins, which are slight within the atomic spheres, ended near or below parallel spins and wasn't followed up. DFT often gives a metal weak moments that the real one lacks, so this one's may not be real."]}, "run_times": {"this_property": ["r²SCAN single point with band energies, 20 runs (20 atoms, 216 k-points, spin-polarised): from 51 s (bands at 215 k-points) to 4.1 min (bands at 531 k-points) on 16 vCPUs, summing to 47 min.", "BoltzTraP2, band interpolation and Boltzmann transport, 5 runs (20 atoms, 14 bands): from 4 s (39 irreducible k-points) to 14 s (1,483 irreducible k-points) on 4 vCPUs (Intel Xeon), summing to 34 s.", "BoltzTraP2, band interpolation and Boltzmann transport (20 atoms, 14 bands, 4,246 irreducible k-points): 65 s on 32 vCPUs (AMD EPYC).", "Together these used 13 vCPU-hours."]}}